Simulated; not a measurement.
{"formula": "Sr3Cu4Al4", "space_group": "I-43m", "property": "Bader charges", "method": {"name": "r²SCAN, with Bader's analysis of the density", "program": "our DFT code", "known_error": "In our tests on over 100 crystals, our DFT code's and VASP's mean charges of an element differed by 0.01 e in the median, and by about 0.3 e at most, in perchlorates, where our DFT code's match a calculation with all the electrons."}, "notes": ["A Bader charge is not an oxidation state: in a salt it's usually smaller, and in an alloy it also counts how the atoms share the space.", "Our own script averages the atoms' charges, and gives any maximum of the density on a bond between two like atoms of a non-metal or metalloid to those atoms.", "Electrons between the atoms, as in an electride, count as an atom's unless the density has a maximum there."], "values": {"mean_charges_e": {"Sr": 1.33, "Cu": -1.79, "Al": 0.8}, "mean_basin_volumes_Å3": {"Sr": 20.5, "Cu": 29.2, "Al": 14.9}}, "structure": {"cell": {"a": 7.807}, "sites": [["Sr", "6b", 0, 0.5, 0.5], ["Cu", "8c", 0.1875, 0.1875, 0.1875], ["Al", "8c", 0.3701, 0.3701, 0.3701]], "relaxed_in": "r²SCAN", "starting_structure": "a calculated one from the Alexandria database"}, "ground_state": {"method": "r²SCAN", "program": "our DFT code", "energy_above_hull_meV_per_atom": 78, "magnetic_order": "none"}, "run_times": {"this_property": ["Our DFT code, r²SCAN single point with Bader charges (11 atoms, 8×8×8 k-mesh): 30 s on 4 vCPUs (AMD EPYC)."]}}